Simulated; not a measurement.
{"material": "amorphous Ge₃₆As₁₆Te₃₁Se₁₇", "nominal_atomic_percent": {"As": 16.0, "Ge": 36.0, "Se": 17.0, "Te": 31.0}, "how_its_cells_were_made": "A learned potential (a NEP) cooled 6 melts of about 100 atoms (starting temperature 1200 K) at 0.7 K/ps, under 0.3 GPa, and another, PET-MAD, annealed them. VASP, in r²SCAN+rVV10 without spin, then relaxed each glass's atoms and volume at 0 K. The melts were cooled under a load, which was chosen to bring six trial glasses near their measured densities. So fast a quench leaves more disorder than a real glass has, and the composition may really crystallise or unmix.", "cell": "Number 5 of 6. One cell's values scatter about the glass's.", "atoms_in_the_cell": {"As": 16, "Ge": 36, "Se": 17, "Te": 31}, "structure": {"method": "A learned potential's quench, last relaxed in r²SCAN+rVV10 by our DFT code.", "cubic_cell_side_angstrom": 14.34, "positions_angstrom": {"As": [[14.28, 10.47, 2.29], [11.36, 5.89, 9.48], [4.85, 0.49, 13.38], [9.97, 10.45, 1.03], [13.63, 8.77, 0.64], [12.34, 7.37, 2.22], [11.73, 5.59, 0.54], [13.89, 8.91, 8.26], [4.55, 0.1, 9.27], [13.44, 5.2, 13.01], [11.91, 10.18, 13.85], [12.07, 3.17, 12.37], [6.3, 0.51, 2.71], [9.3, 12.73, 0.35], [8.34, 8.89, 9.55], [10.6, 9.85, 9.67]], "Ge": [[6.01, 1.94, 0.75], [4.28, 9.84, 12.76], [2.52, 13.99, 2.56], [0.94, 2.76, 2.87], [4.55, 12.93, 7.31], [10.67, 11.45, 7.73], [3.89, 7.13, 2.31], [12.05, 14.03, 10.1], [8.97, 6.5, 9.85], [9.16, 9.66, 4.22], [13.05, 2.01, 10.3], [0.12, 6.79, 3.51], [2.06, 10.92, 1.17], [7.96, 1.64, 4.18], [2.97, 9.92, 8.54], [0.81, 13.69, 8.03], [13.12, 12.32, 12.94], [5.45, 11.14, 10.61], [7.48, 3.44, 11.59], [1.55, 6.93, 11.92], [2.38, 1.16, 8.74], [0.86, 6.93, 7.52], [11.61, 8.04, 8.35], [7.7, 6.11, 4.69], [3.52, 5.32, 12.8], [7.36, 11.97, 13.41], [12.21, 6.82, 11.58], [8.76, 3.28, 7.77], [6.35, 8.64, 1.95], [8.6, 4.7, 1.29], [8.09, 13.17, 2.43], [3.87, 4.98, 9.04], [2.68, 0.14, 0.19], [8.39, 8.75, 7.1], [6.14, 4.29, 1.64], [13.29, 2.09, 14.25]], "Se": [[7.58, 5.33, 8.3], [8.31, 7.18, 2.39], [6.56, 8.19, 5.75], [3.63, 12.82, 10.72], [10.45, 7.72, 6.29], [5.36, 10.75, 8.11], [1.46, 2.29, 0.28], [2.9, 8.85, 0.33], [14.0, 5.79, 5.71], [1.8, 12.43, 13.61], [8.69, 11.07, 6.4], [5.39, 12.78, 0.19], [11.07, 13.55, 12.22], [5.15, 6.04, 0.22], [5.54, 13.57, 5.37], [3.37, 11.84, 2.96], [9.07, 3.65, 3.55]], "Te": [[14.26, 14.18, 3.04], [2.97, 3.16, 7.21], [12.78, 11.57, 6.14], [1.16, 5.33, 9.7], [5.24, 5.01, 4.0], [8.29, 2.07, 13.8], [1.26, 1.87, 11.01], [6.87, 9.36, 13.66], [13.13, 0.01, 6.55], [9.98, 13.82, 8.45], [8.4, 5.86, 12.31], [14.07, 12.32, 10.0], [7.66, 12.63, 10.95], [13.99, 8.77, 10.91], [12.25, 3.37, 1.92], [3.11, 1.53, 4.14], [1.67, 5.41, 1.92], [4.5, 3.3, 11.25], [12.58, 14.05, 0.78], [2.18, 11.94, 6.64], [3.22, 7.74, 6.84], [10.35, 8.05, 12.95], [4.11, 7.6, 11.16], [13.28, 3.11, 7.87], [11.2, 11.14, 3.25], [9.82, 14.15, 4.11], [1.33, 9.03, 4.05], [6.95, 1.74, 6.63], [9.37, 2.27, 10.09], [6.89, 10.98, 3.38], [10.97, 3.27, 6.3]]}}, "density": {"method": "The volume that VASP's r²SCAN+rVV10 gave after the learned potential's quench.", "known_error": "It was about 4% under the measured density in 32 chalcogenide glasses and films.", "g_per_cm3": 5.13}, "thermal_conductivity": {"method": "Calculated by the harmonic theory of Allen and Feldman, in r²SCAN+rVV10 without spin, by our plane-wave PAW DFT code. That relaxed the cell's atoms again at its volume, to 0.003 eV/Å, and found its force constants by perturbation theory, at 300 eV and Γ. They were interpolated to 4×4×4 wavevectors, with the long-ranged forces of the Born charges. A mode's diffusivity sums its couplings to the others by the heat flux, and we gave that sum's delta function a Gaussian's standard deviation of 0.37 meV, which is four spacings of the lower half of the modes. The modes have Bose–Einstein statistics, and the structure is frozen at every temperature. Anharmonicity, the long free paths of sound waves, any electrons' heat and a film's interfaces are left out.", "known_error": "It usually reads low, and it failed its check on changes. For about 35 chalcogenide glasses and films at room temperature, it gave a median of about 0.75 of the measured value, and 0.6 to 1.15 for eight in ten. Most bulk selenides read about 0.7, as did Ge₂Sb₂Te₅, the best-measured film, while one laboratory's films and two Te-rich glasses mostly read high. It followed the changes among bulk Ge–Ga–Se glasses, but among like tellurides it did worse than assuming none. Other temperatures are unchecked, and many such glasses soften or crystallise below 600 K.", "at_300_k_w_per_m_k": 0.163, "along_x_y_and_z_at_300_k_w_per_m_k": [0.141, 0.188, 0.16], "by_temperature_w_per_m_k": {"100 K": 0.149, "150 K": 0.157, "200 K": 0.161, "250 K": 0.162, "300 K": 0.163, "400 K": 0.164, "500 K": 0.164, "600 K": 0.165}}, "dielectric_response": {"method": "Perturbation theory in r²SCAN+rVV10 by our DFT code, on one shifted k-point, with the ions' part from the harmonic modes at Γ. One soft mode can dominate that part in a cell.", "known_error": "These weren't checked against measurements, and defect levels in a quenched cell's gap can inflate them. In 99 chalcogenide cells the electronic constant was a median 6% above that of a method in VASP, and the static one 9%. In this cell, the program warned that the k-points may be too few for this response.", "electronic_dielectric_constant": 16.5, "static_dielectric_constant": 29.2, "mean_born_charges_e": {"As": -0.32, "Ge": 2.03, "Se": -2.16, "Te": -1.01}}, "run_times": ["r²SCAN+rVV10 relaxation, perturbation theory with a field and Allen–Feldman sums in our DFT code (100 atoms): 1,133 s on 16 vCPUs (AMD EPYC)."]}